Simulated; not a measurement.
{"formula": "Sc2ZrPd5", "space_group": "Pbam", "property": "relaxed structure and formation energy", "method": {"name": "r²SCAN", "program": "dft", "known_error": "On alloys and other crystals with few anions or none in our tests, it missed measured formation enthalpies by 0.05 eV per atom and volumes by 1.5% on average. Its competing phases and elements may have used any of our builds. Put on one zero, their energies agreed within 0.13 meV per atom in nine of ten, but about one magnetic run in fifty ended in another state."}, "notes": ["A learned potential took the relaxation's first steps, and DFT finished it. No distortion of lower symmetry was looked for, except any that an order of spins or orbitals brings, so the crystal may be unstable against one.", "The hull is built from a list of measured and predicted phases of these elements, in the same method. Most of those were relaxed by a learned potential and then loosely by DFT, which in a few left the potential's cell as it was.", "In our tests the cohesive energies of 22 transition metals missed by 0.4 eV per atom on average, and a compound carries its elements' errors in proportion.", "The states at the Fermi level are averaged over about 0.1 eV.", "A label such as Pd1 counts that element's sites, in the structure's order.", "The formation energy is relative to hcp Sc (ferromagnetic in r²SCAN, unlike the real metal; the moments lower that metal by about 40 meV per Sc atom), ω-Zr (lower in r²SCAN than its usual form) and fcc Pd (ferromagnetic in r²SCAN, unlike the real metal; the moments lower that metal by about 10 meV per Pd atom).", "Our list of phases has no other structure of this formula, so none was compared."], "structure": {"cell": {"a": 5.622, "b": 10.374, "c": 4.706}, "sites": [["Sc", "4g", 0.142, 0.3527, 0], ["Zr", "2b", 0, 0, 0.5], ["Pd", "2d", 0, 0.5, 0.5], ["Pd", "4g", 0.1708, 0.0971, 0], ["Pd", "4h", 0.1854, 0.7498, 0.5]], "relaxed_in": "r²SCAN", "before_relaxation": {"source": "a calculated one from the Alexandria database", "space_group": "Pbam", "cell": {"a": 5.667, "b": 10.424, "c": 4.754}, "sites": [["Sc", "4g", 0.142, 0.3531, 0], ["Zr", "2b", 0, 0, 0.5], ["Pd", "2d", 0, 0.5, 0.5], ["Pd", "4g", 0.1709, 0.097, 0], ["Pd", "4h", 0.1906, 0.7494, 0.5]]}}, "values": {"formation_energy_eV_per_atom": -0.829, "energy_above_hull_meV_per_atom": 48, "cohesive_energy_eV_per_atom": 5.11, "band_gap_eV": 0.0, "states_at_fermi_level_per_eV_per_atom": 0.54, "unenhanced_sommerfeld_coefficient_mJ_per_K2_per_mol_of_atoms": 1.26, "density_g_per_cm3": 8.63, "volume_Å3_per_atom": 17.15, "magnetic_order": "none", "dimensions_of_bonding": 3, "is_polar": false, "nearest_neighbours_Å": {"Sc–Pd": 2.66, "Zr–Pd": 2.73, "Pd–Pd": 2.78}, "neighbours": {"Sc": "10 Pd at 2.66 to 3.17 Å, 3 Sc (1 at 3.45 and 2 at 3.53 Å) and 2 Zr at 3.45 Å", "Zr": "10 Pd at 2.73 to 3.14 Å and 4 Sc at 3.45 Å", "Pd1": "8 Pd (2 at 2.79, 2 at 3.14 and 4 at 3.16 Å), 2 Zr at 2.81 Å and 4 Sc at 2.92 Å", "Pd2": "4 Sc at 2.66 to 3.02 Å, 2 Zr at 2.73 Å and 5 Pd (1 at 2.78, 2 at 2.95 and 2 at 3.16 Å)", "Pd3": "4 Sc (2 at 2.76 and 2 at 3.17 Å), 6 Pd at 2.79 to 3.14 Å and 2 Zr at 2.80 and 3.14 Å"}, "lowest_mixture_of_other_formulas": [{"formula": "ScPd", "space_group": "Pm-3m", "share_of_atoms": 0.5, "formation_energy_eV_per_atom": -0.908, "structure_is_from": "the Materials Project"}, {"formula": "ZrPd3", "space_group": "P6_3/mmc", "share_of_atoms": 0.5, "formation_energy_eV_per_atom": -0.847, "structure_is_from": "the Materials Project"}], "energy_above_that_mixture_meV_per_atom": 48}, "notes_on_the_results": {"notes": ["No lower state came from starting with parallel spins."]}, "run_times": {"relaxation_and_ground_state": ["The learned potential PET-MAD, first guess at the structure, which DFT may not use (16 atoms): 15 s on 4 vCPUs (AMD EPYC).", "r²SCAN single point, 2 runs (16 atoms): 23 s (120 k-points, light settings) and 42 s (40 k-points, spin-polarised) on 4 vCPUs (Intel Xeon).", "r²SCAN single point, 3 runs (16 atoms): from 13 s (120 k-points, spin-polarised, light settings) to 26 s (336 k-points) on 16 vCPUs (Intel Xeon), summing to 60 s.", "r²SCAN relaxation (16 atoms, 144 k-points, 7 steps): 23 s on 16 vCPUs (Intel Xeon).", "r²SCAN single point with band energies (16 atoms, 168 k-points, bands at 174 k-points): 28 s on 16 vCPUs (Intel Xeon).", "Together these used 35 vCPU-minutes."]}}